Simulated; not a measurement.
{"formula": "YTaSi", "space_group": "I4/mmm", "property": "magnetic ground state among collinear orders", "method": {"name": "r²SCAN", "program": "dft", "known_error": "On metals with no moment on V to Ni or in an f shell in our tests, it told rightly whether a magnet has a net moment or is an antiferromagnet in 4 of 7, gave moments to 7 of 18 that have no magnetic order, and made weak magnets' moments several times too large. Its competing phases and elements may have used any of our builds. Put on one zero, their energies agreed within 0.13 meV per atom in nine of ten, but about one magnetic run in fifty ended in another state."}, "notes": ["The moments are spins alone, and a site's is that within a sphere whose radius is about 0.4 of its atom's shortest bond.", "The values with spin–orbit coupling rest on a further run, with no atom moved and the spins started along c. All the others leave it out.", "r²SCAN can give a metal moments that are too large, or that the real one lacks, and can choose the wrong order."], "caution": "Some of these results are doubtful; see the notes after them.", "structure": {"cell": {"a": 3.982, "c": 15.672}, "sites": [["Y", "4e", 0, 0, 0.1756], ["Ta", "4c", 0, 0.5, 0], ["Si", "4e", 0, 0, 0.38]], "relaxed_in": "r²SCAN", "starting_structure": "a calculated one from the Alexandria database"}, "values": {"magnetic_order": "antiferromagnetic", "kind_of_order_is_decided_in_this_method": true, "net_moment_μB_per_formula_unit": 0.0, "site_moments_μB": {"Y": [0.18, -0.18]}, "with_spin_orbit": {"sizes_of_spin_moments_μB": {"Y": 0.18}}, "without_it_on_the_same_k_points": {"sizes_of_spin_moments_μB": {"Y": 0.18}}, "list_of_orders": [{"order": "the ground state's order (spins opposed in all of the Y–Y pairs at 5.50 Å)", "energy_meV_per_magnetic_atom": -16.9}, {"order": "parallel spins", "energy_meV_per_magnetic_atom": 0}, {"order": "no moments", "energy_meV_per_magnetic_atom": 43}]}, "ground_state": {"method": "r²SCAN", "program": "dft", "energy_above_hull_meV_per_atom": 40}, "notes_on_the_results": {"notes": ["By their coarse meshes of k-points, the list's energies can be several meV off.", "The crystal lies 40 meV per atom above another structure of this formula, one from OQMD in space group P4/nmm.", "Spins are parallel out to 3.98 Å, and opposed in all of the Y–Y pairs at 5.50 Å and in none at 5.63 Å. The spins form (001) layers 2.3 to 5.5 Å apart, two up and two down.", "This is the lowest state found from nine collinear starts. The list's distances and energies, per Y, are from rougher runs with fewer k-points, on the structure relaxed from parallel spins. With the full k-points, and relaxed only where that promised a gain, this state lies 13.1 meV per Y below parallel spins. Relaxing this order promised next to no gain, so its structure is the one to which the parallel start relaxed."]}}